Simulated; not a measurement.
{"formula": "La2MgIr2", "space_group": "C2/c", "property": "Bader charges", "method": {"name": "r²SCAN, with Bader's analysis of the density", "program": "our DFT code", "known_error": "In our tests on over 100 crystals, our DFT code's and VASP's mean charges of an element differed by 0.01 e in the median, and by about 0.3 e at most, in perchlorates, where our DFT code's match a calculation with all the electrons."}, "notes": ["A Bader charge is not an oxidation state: in a salt it's usually smaller, and in an alloy it also counts how the atoms share the space.", "Our own script averages the atoms' charges, and gives any maximum of the density on a bond between two like atoms of a non-metal or metalloid to those atoms.", "Electrons between the atoms, as in an electride, count as an atom's unless the density has a maximum there.", "The values leave out spin–orbit coupling."], "values": {"mean_charges_e": {"La": 1.33, "Mg": 1.37, "Ir": -2.01}, "mean_basin_volumes_Å3": {"La": 22.9, "Mg": 8.3, "Ir": 31.5}}, "structure": {"cell": {"a": 10.397, "b": 5.696, "c": 8.345, "beta": 108.73}, "sites": [["La", "8f", 0.1465, 0.1491, 0.148], ["Mg", "4e", 0, 0.6141, 0.25], ["Ir", "8f", 0.1392, 0.3446, 0.5227]], "relaxed_in": "r²SCAN", "starting_structure": "a calculated one from the Alexandria database"}, "ground_state": {"method": "r²SCAN", "program": "our DFT code", "energy_above_hull_meV_per_atom": 29, "magnetic_order": "none"}, "run_times": {"this_property": ["Our DFT code, r²SCAN single point with Bader charges (10 atoms, 405 k-points): 17 s on 16 vCPUs (AMD EPYC)."]}}